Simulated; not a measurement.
{"case": "As in place of Si at the interface of C54-TiSi₂(111) on Si(001)", "method": "The results below are calculated by density functional theory, and not measured. Each follows the name of its functional. The learned potential PET-MAD relaxed 312 starting structures. From its lowest, undistorted sites and displacements of the best, r²SCAN in our DFT code (PAW, 500 eV, Gaussian smearing of 0.1 eV) relaxed 32 to 0.02 eV/Å on a shifted 3×2 k-mesh, and gave the listed sites' values on 6×4. The slab has a dipole correction. Its two ends are held, at the distance that PET-MAD's relaxation or else the clean cell gave, unless r²SCAN's stress across it was over 0.3 GPa and so reset that. HSE06, also in our DFT code, ran on the whole cell at r²SCAN's structures. Its value is its difference from r²SCAN on 3×2, added to r²SCAN's. Taking that on 2×1 instead moves the energies and shifts that are given by up to 0.02 eV. For 5 of HSE06's sites our DFT code warned that a state with a gap or unpaired electrons might lie lower, which wasn't pursued. Band edges are the bulk crystal's in the same functional, placed in the cell by the potential at its atoms. For the lower density, only each region's lowest site, and any undistorted rival of a distorted one, were relaxed again by r²SCAN in a wider cell, with spin where they had it and values on 3×3. The meshes leave a change of under about 0.03 eV between the densities unresolved. A site has spin only where a moment is given. Nothing has spin–orbit coupling.", "check_against_measurements": "This method failed its check against measurements: r²SCAN missed 14 segregation and partition energies at silicides and germanides by 0.46 eV (root mean square), against 0.28 eV for guessing zero, though nearly all of those rest on one study each and about half weren't at equilibrium. Its shifts at the lowest site missed 22 measured changes in the effective barrier, mostly at unknown densities of dopant, by 0.26 eV, against 0.29 eV for guessing no change, and had the right sign for only 11 of the 15 that were 0.1 eV or more. No measurement tested the segregation energy from the semiconductor's interior, which site is lowest, the barriers themselves, or any value in HSE06 or at the lower density.", "numerical_checks": "In 24 cases at contacts, r²SCAN single points in VASP came within 0.08 eV of our DFT code's for one segregation energy each and any shift, and a finer k-mesh moved those by up to 0.04 eV. A longer search found no lower site for that energy but for a form of Se in Si that only a dense sheet can take. A slab thinner by a fifth moved four dopants' energies at one contact by up to 0.07 eV from the semiconductor's interior and 0.13 eV from the metal's.", "limits": "This is one ordered interface at 0 K, with one dopant atom in each cell. It has no steps, dislocations, vacancies, clusters or second phases, which can dominate a real sample, and nothing tests whether so much of the dopant would dissolve.", "interface": "Calculated figures here are r²SCAN's, unless another method is named. C54-TiSi₂ (space group Fddd, with a = 8.23, b = 4.78 and c = 8.52 Å before straining) is laid with its (111) face on Si(001), and its [1 0 −1] direction along the semiconductor's [1 1 0]. The semiconductor has r²SCAN's own lattice, and the contact is strained to fit it, by −2.5% along that direction and +1.2% across it, with a shear strain of 1.3%. That leaves it under a mean compression of 1.7 GPa, which a relaxed film lacks. That stress raises a dopant's energy inside the contact by about 0.05 eV for each 5 Å³ that it adds, and does the opposite for one that shrinks the crystal. This orientation was picked because it fits a small cell, and needn't be the one in which a real film grows. The Si ends in a plane of 6 Si, with 2 bonds between those atoms. The next plane has 1 Si, and the one over it 4 Ti and 3 Si. At the interface, 1 Si lies off the contact's own sites, and is counted with it. The bonds from the semiconductor to the contact, up to 1.2 times the sum of the covalent radii, are 19 Si–Ti of 2.52 to 3.12 Å and 5 Si–Si of 2.36 to 2.57 Å. The slab has 30 Å of the semiconductor under 16 Å of the contact. The contact's far face is held on the strained crystal's sites, and is bare. Hydrogen closes every bond of the semiconductor's far face. The learned potential PET-MAD searched over where each crystal ends and how the two lie, with single atoms of Ti and Si added or removed, and r²SCAN relaxed 10 of its lowest structures. The lowest of those was taken. Short anneals with that potential then found no lower arrangement of the same atoms. The search may have missed a lower structure, and kept only abrupt ones, so any mixing or further reaction of the two crystals is left out. The structure wasn't compared with a measured one.", "definitions": "The segregation energy is that of the cell with As on the lowest site found at the interface, less that with it on the lowest found in one side's interior, both in place of Si. It is negative where the dopant prefers the interface, which reaches from about 4.0 Å under the boundary to 3.9 Å over it. The boundary is the height at which Si, below, meets C54-TiSi₂. The energies in sites count from that lowest site at the interface. Every cell is neutral and has one dopant, so in an interior too the dopants form a sheet. Its carriers can pass to the other side, 1 to 2 nm away, so that reference isn't a bulk crystal's at a set Fermi level. The shift is the doped cell's barrier for electrons less the clean cell's, from the electrostatic potential at the deep atoms of each side, so that it includes any band bending in the first 1 to 2 nm. The barrier for holes changes by as much the other way. A barrier lies between the Fermi level and a band edge of bulk Si, and is negative where the Fermi level is in that band. As was also tried in place of Ti or as an interstitial, with DFT only where the potential put that near the lowest. Sites that replace different atoms are compared at the chemical potentials that the crystals Si and TiSi₂ set.", "dopant_density_in_1e14_per_cm2": 1.12, "segregation_energy_eV": {"from the interior of Si": {"r2SCAN": -0.85, "HSE06": -0.94}, "from the interior of C54-TiSi₂": {"r2SCAN": -0.35, "HSE06": -0.32}}, "electron_barrier_shift_eV": {"r2SCAN": 0.01, "HSE06": 0.01}, "lowest_site_at_the_interface": {"relaxed_in": "r2SCAN", "place": "the second atomic layer of C54-TiSi₂", "sort": "in place of Si", "height_over_the_boundary_A": 0.6, "neighbours": "4 Ti at 2.54 to 2.85 Å and 3 Si at 2.56 to 2.81 Å", "replaces_atom": 164}, "partition_energy_eV": {"inside C54-TiSi₂ less inside Si": {"r2SCAN": -0.5, "HSE06": -0.62}}, "barriers_eV": {"r2SCAN": {"clean": {"for electrons": 0.34, "for holes": 0.44}, "doped": {"for electrons": 0.35, "for holes": 0.43}}, "HSE06": {"clean": {"for electrons": 0.49, "for holes": 0.66}, "doped": {"for electrons": 0.5, "for holes": 0.65}}}, "at_a_lower_density_in_r2SCAN": {"dopant_density_in_1e14_per_cm2": 0.56, "segregation_energy_eV": {"from the interior of Si": -0.8, "from the interior of C54-TiSi₂": -0.34}, "electron_barrier_shift_eV": 0.01, "neighbours_at_the_interface": "4 Ti at 2.54 to 2.83 Å and 3 Si at 2.55 to 2.80 Å"}, "sites": [{"relaxed_in": "r2SCAN", "place": "the interior of Si", "sort": "in place of Si", "height_over_the_boundary_A": -14.2, "neighbours": "4 Si at 2.42 to 2.44 Å", "replaces_atom": 98, "counts_as_the_interface": false, "energy_eV": {"r2SCAN": 0.85, "HSE06": 0.94}, "raises_the_upper_ends_levels_against_the_lowers_by_eV": {"r2SCAN": 0.4}}, {"relaxed_in": "r2SCAN", "place": "the seventh atomic layer of Si", "sort": "in place of Si", "height_over_the_boundary_A": -8.8, "neighbours": "4 Si at 2.42 to 2.43 Å", "replaces_atom": 102, "counts_as_the_interface": false, "energy_eV": {"r2SCAN": 0.76}, "raises_the_upper_ends_levels_against_the_lowers_by_eV": {"r2SCAN": 0.37}}, {"relaxed_in": "r2SCAN", "place": "the third atomic layer of Si", "sort": "in place of Si", "height_over_the_boundary_A": -3.4, "neighbours": "4 Si at 2.37 to 2.49 Å", "replaces_atom": 140, "counts_as_the_interface": true, "energy_eV": {"r2SCAN": 0.4, "HSE06": 0.39}, "electron_barrier_shift_eV": {"r2SCAN": -0.24, "HSE06": -0.3}}, {"relaxed_in": "r2SCAN", "place": "the first atomic layer of Si", "sort": "in place of Si", "height_over_the_boundary_A": -0.5, "neighbours": "2 Si at 2.39 to 2.54 Å and 3 Ti at 2.59 to 2.98 Å", "replaces_atom": 130, "largest_move_of_another_atom_A": 1.2, "counts_as_the_interface": true, "energy_eV": {"r2SCAN": 0.04, "HSE06": 0.04}, "electron_barrier_shift_eV": {"r2SCAN": 0.02, "HSE06": 0.01}}, {"relaxed_in": "r2SCAN", "place": "the second atomic layer of C54-TiSi₂", "sort": "in place of Si", "height_over_the_boundary_A": 0.5, "neighbours": "2 Si at 2.46 to 2.65 Å and 4 Ti at 2.51 to 2.83 Å", "replaces_atom": 154, "counts_as_the_interface": true, "energy_eV": {"r2SCAN": 0.06}, "electron_barrier_shift_eV": {"r2SCAN": -0.03}}, {"relaxed_in": "r2SCAN", "place": "the second atomic layer of C54-TiSi₂", "sort": "in place of Si", "height_over_the_boundary_A": 0.6, "neighbours": "4 Ti at 2.54 to 2.85 Å and 3 Si at 2.56 to 2.81 Å", "replaces_atom": 164, "counts_as_the_interface": true, "energy_eV": {"r2SCAN": 0.0, "HSE06": 0.0}, "electron_barrier_shift_eV": {"r2SCAN": 0.01, "HSE06": 0.01}}, {"relaxed_in": "r2SCAN", "place": "the second atomic layer of C54-TiSi₂", "sort": "in place of Si", "height_over_the_boundary_A": 0.6, "neighbours": "2 Si at 2.37 to 2.52 Å and 4 Ti at 2.53 to 2.74 Å", "replaces_atom": 174, "counts_as_the_interface": true, "energy_eV": {"r2SCAN": 0.13}, "electron_barrier_shift_eV": {"r2SCAN": -0.04}}, {"relaxed_in": "r2SCAN", "place": "the interior of C54-TiSi₂", "sort": "in place of Si", "height_over_the_boundary_A": 6.8, "neighbours": "5 Ti at 2.52 to 2.80 Å and 3 Si at 2.55 to 2.74 Å", "replaces_atom": 239, "counts_as_the_interface": false, "energy_eV": {"r2SCAN": 0.37}}, {"relaxed_in": "r2SCAN", "place": "the interior of C54-TiSi₂", "sort": "in place of Si", "height_over_the_boundary_A": 8.0, "neighbours": "5 Ti at 2.50 to 2.78 Å and 3 Si at 2.58 to 2.74 Å", "replaces_atom": 228, "counts_as_the_interface": false, "energy_eV": {"r2SCAN": 0.35, "HSE06": 0.32}}], "change_in_an_electrons_potential_energy": {"about": "In r²SCAN, with the dopant on that lowest site: the median over the other atoms in slices of 4 Å, against the deep atoms of Si.", "height_over_the_boundary_A": [-30, -26, -22, -18, -14, -10, -6, -2, 2, 6, 10, 14], "eV": [0.0, 0.0, 0.0, 0.0, 0.0, 0.0, 0.0, -0.01, -0.02, -0.01, -0.01, -0.01]}, "structures": {"about": "Cartesian positions in Å, both relaxed in r²SCAN. The doped one has the lowest site at the interface, and began from PET-MAD's relaxed structure. Atoms count from 1.", "cell": [[7.6993, 0.0, 0.0], [0.0, 11.5489, 0.0], [0.0, 0.0, 60.6625]], "boundary_z": 38.3, "held_atoms": [1, 2, 9, 10, 17, 18, 25, 26, 33, 34, 41, 42, 49, 50, 51, 52, 53, 54, 55, 56, 57, 58, 59, 60, 203, 204, 205, 206, 219, 220, 221, 222, 235, 236, 237, 238, 251, 252, 253, 254], "clean": ["Si 1.613 9.619 7.873", "Si 1.961 11.544 9.159", "Si 3.881 7.694 10.517", "Si 3.844 9.618 11.877", "Si 5.769 5.768 13.237", "Si 5.772 7.693 14.598", "Si 7.697 3.843 15.958", "Si 7.697 5.767 17.319", "Si 1.613 1.920 7.873", "Si 1.961 3.844 9.159", "Si 3.881 11.543 10.518", "Si 3.844 1.919 11.877", "Si 5.769 9.618 13.237", "Si 5.772 11.542 14.598", "Si 7.697 7.692 15.958", "Si 7.697 9.617 17.319", "Si 1.613 5.769 7.873", "Si 1.961 7.694 9.159", "Si 3.881 3.844 10.517", "Si 3.844 5.769 11.877", "Si 5.769 1.918 13.237", "Si 5.772 3.843 14.597", "Si 7.697 11.542 15.958", "Si 7.697 1.918 17.319", "Si 5.462 9.619 7.874", "Si 5.810 11.544 9.159", "Si 0.032 7.694 10.517", "Si 7.694 9.618 11.877", "Si 1.920 5.768 13.237", "Si 1.922 7.693 14.597", "Si 3.847 3.843 15.957", "Si 3.847 5.767 17.319", "Si 5.462 1.920 7.873", "Si 5.811 3.844 9.159", "Si 0.032 11.543 10.517", "Si 7.694 1.919 11.877", "Si 1.920 9.618 13.237", "Si 1.922 11.542 14.597", "Si 3.847 7.692 15.958", "Si 3.847 9.617 17.319", "Si 5.462 5.769 7.874", "Si 5.810 7.694 9.159", "Si 0.032 3.844 10.517", "Si 7.694 5.769 11.877", "Si 1.920 1.918 13.237", "Si 1.922 3.843 14.597", "Si 3.847 11.542 15.958", "Si 3.847 1.918 17.318", "H 0.140 9.620 7.670", "H 2.180 9.618 6.500", "H 0.139 1.919 7.671", "H 2.179 1.920 6.500", "H 0.139 5.769 7.670", "H 2.180 5.769 6.500", "H 6.028 9.619 6.500", "H 3.989 9.619 7.672", "H 3.989 1.919 7.672", "H 6.028 1.919 6.500", "H 6.028 5.769 6.500", "H 3.989 5.769 7.673", "Si 1.922 1.918 18.679", "Si 1.922 3.842 20.042", "Si 3.847 11.541 21.400", "Si 3.848 1.915 22.763", "Si 5.773 9.617 24.120", "Si 5.771 11.537 25.488", "Si 7.699 7.697 26.848", "Si 7.698 9.619 28.219", "Si 1.932 5.773 29.555", "Si 1.918 7.683 30.941", "Si 3.842 3.825 32.275", "Si 1.922 5.766 18.680", "Si 1.922 7.691 20.041", "Si 3.847 3.842 21.404", "Si 3.848 5.766 22.766", "Si 5.772 1.914 24.126", "Si 5.774 3.837 25.489", "Si 7.696 11.537 26.847", "Si 0.001 1.908 28.211", "Si 1.924 9.614 29.587", "Si 1.938 11.531 30.966", "Si 3.855 7.686 32.285", "Si 1.922 9.616 18.680", "Si 1.923 11.542 20.039", "Si 3.847 7.690 21.402", "Si 3.847 9.617 22.761", "Si 5.773 5.765 24.128", "Si 5.775 7.696 25.483", "Si 0.002 3.836 26.849", "Si 0.001 5.767 28.201", "Si 1.923 1.901 29.579", "Si 1.928 3.847 30.904", "Si 3.872 0.005 32.345", "Si 5.771 1.918 18.679", "Si 5.771 3.842 20.041", "Si 7.696 11.542 21.398", "Si 7.696 1.914 22.763", "Si 1.921 9.619 24.119", "Si 1.923 11.538 25.488", "Si 3.843 7.698 26.831", "Si 3.843 9.607 28.213", "Si 5.761 5.772 29.539", "Si 5.775 7.672 30.925", "Si 7.695 3.896 32.238", "Si 5.772 5.767 18.680", "Si 5.772 7.691 20.041", "Si 7.696 3.840 21.403", "Si 7.696 5.765 22.763", "Si 1.922 1.913 24.123", "Si 1.921 3.838 25.482", "Si 3.847 11.536 26.853", "Si 3.846 1.913 28.212", "Si 5.768 9.608 29.574", "Si 5.761 11.537 30.927", "Si 7.689 7.646 32.308", "Si 5.771 9.616 18.679", "Si 5.771 11.542 20.038", "Si 7.696 7.691 21.402", "Si 7.696 9.619 22.759", "Si 1.921 5.765 24.123", "Si 1.918 7.695 25.477", "Si 3.844 3.836 26.844", "Si 3.842 5.775 28.182", "Si 5.775 1.917 29.570", "Si 5.760 3.863 30.905", "Si 7.678 11.518 32.282", "Si 3.830 5.750 33.620", "Si 5.869 1.981 35.017", "Si 5.734 3.862 36.501", "Si 0.124 11.241 37.838", "Si 3.899 9.591 33.672", "Si 5.705 5.711 35.012", "Si 5.696 7.583 36.441", "Si 7.649 4.513 37.838", "Si 3.860 1.950 33.712", "Si 5.806 9.567 35.093", "Si 5.909 0.021 36.325", "Si 0.091 7.155 37.721", "Si 0.005 5.739 33.724", "Si 1.812 1.990 34.929", "Si 1.864 3.818 36.444", "Si 3.823 0.622 37.142", "Si 7.676 9.575 33.644", "Si 1.980 5.737 35.074", "Si 1.965 7.712 36.377", "Si 3.824 2.926 37.617", "Si 7.666 1.963 33.528", "Si 1.930 9.582 34.946", "Si 1.792 0.007 36.178", "Si 3.771 7.650 37.939", "Ti 1.725 3.331 39.183", "Ti 4.665 9.131 40.071", "Si 3.154 7.198 40.528", "Si 3.262 5.378 38.974", "Si 2.482 4.306 41.379", "Ti 2.464 0.499 42.938", "Ti 5.565 6.344 43.834", "Si 4.046 4.374 44.209", "Si 4.740 5.311 41.680", "Si 3.982 2.467 42.602", "Ti 5.539 0.287 39.170", "Ti 0.909 6.141 40.026", "Si 6.990 4.340 40.477", "Si 7.066 2.334 39.066", "Si 6.293 1.379 41.383", "Ti 6.310 9.157 42.975", "Ti 1.717 3.456 43.843", "Si 0.180 1.515 44.238", "Si 0.859 2.430 41.706", "Si 0.127 11.156 42.688", "Ti 1.539 9.011 39.182", "Ti 4.736 3.364 40.068", "Si 3.208 1.419 40.447", "Si 3.116 11.001 39.068", "Si 2.390 10.050 41.391", "Ti 2.454 6.279 42.959", "Ti 5.562 0.557 43.862", "Si 4.027 10.153 44.234", "Si 4.690 11.066 41.708", "Si 3.981 8.251 42.633", "Ti 5.570 6.324 39.160", "Ti 0.888 0.459 40.163", "Si 7.080 10.033 40.670", "Si 6.706 9.175 38.554", "Si 6.286 7.250 41.322", "Ti 6.304 3.389 42.945", "Ti 1.711 9.206 43.854", "Si 0.184 7.255 44.225", "Si 0.868 8.129 41.669", "Si 0.132 5.358 42.611", "Si 3.283 1.521 45.115", "Ti 3.290 9.270 46.703", "Ti 6.403 3.544 47.595", "Si 4.872 1.588 47.964", "Si 5.558 2.528 45.438", "Si 4.819 11.232 46.355", "Si 4.126 10.286 48.872", "Ti 4.119 6.479 50.450", "Ti 7.243 0.750 51.350", "Si 5.714 10.343 51.711", "Si 6.411 11.287 49.181", "Si 5.654 8.439 50.104", "Si 4.971 7.536 52.580", "Ti 4.974 3.731 54.163", "Si 7.246 8.537 52.907", "Si 6.501 5.692 53.809", "Si 7.137 10.178 45.141", "Ti 7.141 6.381 46.703", "Ti 2.553 0.657 47.596", "Si 1.024 10.248 47.968", "Si 1.709 11.179 45.443", "Si 0.969 8.343 46.348", "Si 0.275 7.399 48.870", "Ti 0.271 3.592 50.449", "Ti 3.393 9.412 51.350", "Si 1.865 7.455 51.710", "Si 2.560 8.399 49.181", "Si 1.805 5.549 50.106", "Si 1.121 4.649 52.580", "Ti 1.124 0.843 54.163", "Si 3.396 5.649 52.907", "Si 2.651 2.805 53.809", "Si 3.284 7.298 45.125", "Ti 3.294 3.498 46.695", "Ti 6.403 9.315 47.602", "Si 4.873 7.357 47.967", "Si 5.558 8.289 45.449", "Si 4.818 5.463 46.340", "Si 4.127 4.511 48.867", "Ti 4.120 0.705 50.452", "Ti 7.243 6.523 51.352", "Si 5.715 4.566 51.711", "Si 6.410 5.513 49.181", "Si 5.655 2.664 50.102", "Si 4.971 1.762 52.580", "Ti 4.974 9.505 54.163", "Si 7.246 2.762 52.907", "Si 6.501 11.466 53.809", "Si 7.133 4.417 45.113", "Ti 7.140 0.613 46.700", "Ti 2.555 6.428 47.599", "Si 1.020 4.477 47.970", "Si 1.712 5.407 45.443", "Si 0.973 2.573 46.355", "Si 0.277 1.624 48.869", "Ti 0.271 9.368 50.449", "Ti 3.395 3.637 51.348", "Si 1.866 1.680 51.710", "Si 2.560 2.625 49.179", "Si 1.805 11.325 50.103", "Si 1.121 10.423 52.580", "Ti 1.124 6.618 54.163", "Si 3.396 11.424 52.907", "Si 2.651 8.579 53.809"], "doped": ["Si 1.613 9.619 7.820", "Si 1.961 11.544 9.105", "Si 3.881 7.694 10.466", "Si 3.846 9.619 11.828", "Si 5.771 5.770 13.189", "Si 5.775 7.694 14.551", "Si 7.700 3.845 15.914", "Si 7.701 5.770 17.277", "Si 1.613 1.920 7.820", "Si 1.961 3.844 9.105", "Si 3.881 11.544 10.466", "Si 3.846 1.920 11.828", "Si 5.771 9.619 13.189", "Si 5.775 11.544 14.552", "Si 7.700 7.695 15.914", "Si 7.701 9.619 17.276", "Si 1.613 5.769 7.820", "Si 1.961 7.694 9.105", "Si 3.882 3.844 10.466", "Si 3.846 5.769 11.827", "Si 5.771 1.920 13.189", "Si 5.775 3.845 14.551", "Si 7.700 11.544 15.914", "Si 7.701 1.921 17.277", "Si 5.462 9.619 7.820", "Si 5.810 11.544 9.106", "Si 0.032 7.694 10.466", "Si 7.696 9.619 11.827", "Si 1.922 5.770 13.189", "Si 1.925 7.694 14.551", "Si 3.850 3.845 15.913", "Si 3.851 5.770 17.277", "Si 5.462 1.920 7.820", "Si 5.811 3.844 9.106", "Si 0.032 11.544 10.466", "Si 7.696 1.920 11.827", "Si 1.922 9.619 13.189", "Si 1.925 11.544 14.552", "Si 3.850 7.694 15.914", "Si 3.851 9.619 17.276", "Si 5.462 5.769 7.821", "Si 5.810 7.694 9.106", "Si 0.033 3.844 10.466", "Si 7.696 5.770 11.827", "Si 1.922 1.920 13.189", "Si 1.925 3.845 14.551", "Si 3.850 11.544 15.914", "Si 3.851 1.921 17.276", "H 0.140 9.620 7.617", "H 2.180 9.619 6.447", "H 0.139 1.919 7.618", "H 2.179 1.920 6.447", "H 0.139 5.769 7.617", "H 2.180 5.769 6.447", "H 6.028 9.619 6.447", "H 3.989 9.619 7.619", "H 3.989 1.920 7.618", "H 6.028 1.920 6.447", "H 6.028 5.769 6.447", "H 3.989 5.769 7.619", "Si 1.927 1.921 18.639", "Si 1.928 3.846 20.003", "Si 3.853 11.545 21.363", "Si 3.855 1.920 22.727", "Si 5.780 9.621 24.087", "Si 5.778 11.543 25.454", "Si 7.708 7.701 26.820", "Si 7.708 9.627 28.188", "Si 1.942 5.775 29.531", "Si 1.927 7.691 30.908", "Si 3.855 3.822 32.255", "Si 1.927 5.770 18.639", "Si 1.928 7.694 20.002", "Si 3.853 3.846 21.366", "Si 3.855 5.771 22.730", "Si 5.779 1.919 24.091", "Si 5.782 3.842 25.455", "Si 7.705 11.543 26.814", "Si 0.011 1.914 28.179", "Si 1.933 9.625 29.558", "Si 1.948 11.542 30.942", "Si 3.865 7.696 32.249", "Si 1.927 9.619 18.639", "Si 1.928 11.545 20.001", "Si 3.853 7.694 21.365", "Si 3.854 9.620 22.726", "Si 5.781 5.770 24.094", "Si 5.783 7.700 25.452", "Si 0.011 3.842 26.816", "Si 0.011 5.770 28.174", "Si 1.932 1.907 29.550", "Si 1.939 3.848 30.884", "Si 3.886 0.019 32.318", "Si 5.776 1.921 18.638", "Si 5.777 3.845 20.002", "Si 7.702 11.546 21.361", "Si 7.703 1.919 22.727", "Si 1.928 9.623 24.086", "Si 1.931 11.544 25.454", "Si 3.852 7.703 26.803", "Si 3.852 9.614 28.183", "Si 5.771 5.775 29.514", "Si 5.788 7.680 30.895", "Si 7.704 3.898 32.219", "Si 5.776 5.770 18.639", "Si 5.777 7.695 20.001", "Si 7.702 3.845 21.365", "Si 7.703 5.770 22.727", "Si 1.930 1.918 24.088", "Si 1.931 3.843 25.449", "Si 3.855 11.542 26.820", "Si 3.856 1.919 28.183", "Si 5.777 9.617 29.544", "Si 5.773 11.546 30.900", "Si 7.701 7.657 32.279", "Si 5.776 9.619 18.638", "Si 5.777 11.545 19.999", "Si 7.702 7.695 21.364", "Si 7.703 9.622 22.724", "Si 1.928 5.771 24.089", "Si 1.926 7.700 25.447", "Si 3.853 3.841 26.813", "Si 3.852 5.779 28.155", "Si 5.786 1.924 29.539", "Si 5.771 3.865 30.881", "Si 7.688 11.528 32.260", "Si 3.841 5.759 33.580", "Si 5.889 1.980 35.029", "Si 5.752 3.896 36.485", "Si 0.135 11.067 37.837", "Si 3.913 9.602 33.635", "Si 5.709 5.721 34.976", "Si 5.697 7.591 36.406", "Si 7.692 4.660 37.772", "Si 3.877 1.951 33.710", "Si 5.814 9.572 35.062", "Si 5.921 0.002 36.329", "Si 0.127 7.123 37.646", "Si 0.014 5.750 33.694", "Si 1.818 1.988 34.921", "Si 1.882 3.834 36.411", "Si 3.834 0.633 37.142", "Si 7.691 9.585 33.621", "Si 1.995 5.754 35.035", "Si 1.997 7.737 36.331", "Si 3.817 2.957 37.604", "Si 7.673 1.967 33.517", "Si 1.952 9.612 34.916", "Si 1.792 0.009 36.189", "Si 3.774 7.640 37.914", "Ti 1.694 3.344 39.180", "Ti 4.656 9.112 40.066", "Si 3.146 7.187 40.531", "Si 3.244 5.377 38.974", "Si 2.462 4.301 41.374", "Ti 2.462 0.491 42.932", "Ti 5.559 6.335 43.832", "Si 4.040 4.368 44.206", "Si 4.719 5.307 41.679", "Si 3.977 2.460 42.597", "Ti 5.561 0.288 39.160", "Ti 0.890 6.135 40.015", "Si 6.991 4.310 40.463", "As 7.073 2.312 38.866", "Si 6.284 1.375 41.394", "Ti 6.307 9.150 42.966", "Ti 1.715 3.451 43.846", "Si 0.173 1.510 44.232", "Si 0.870 2.411 41.726", "Si 0.126 11.143 42.685", "Ti 1.549 8.991 39.172", "Ti 4.717 3.370 40.071", "Si 3.186 1.428 40.437", "Si 3.122 11.000 39.064", "Si 2.383 10.042 41.382", "Ti 2.450 6.272 42.956", "Ti 5.557 0.550 43.857", "Si 4.023 10.146 44.228", "Si 4.681 11.058 41.700", "Si 3.975 8.244 42.630", "Ti 5.549 6.316 39.165", "Ti 0.872 0.460 40.141", "Si 7.070 10.043 40.649", "Si 6.696 9.039 38.593", "Si 6.282 7.229 41.328", "Ti 6.300 3.385 42.931", "Ti 1.707 9.201 43.848", "Si 0.180 7.246 44.218", "Si 0.858 8.122 41.667", "Si 0.126 5.357 42.605", "Si 3.281 1.515 45.109", "Ti 3.289 9.264 46.701", "Ti 6.401 3.541 47.590", "Si 4.872 1.583 47.960", "Si 5.557 2.521 45.435", "Si 4.817 11.228 46.346", "Si 4.123 10.284 48.869", "Ti 4.119 6.475 50.449", "Ti 7.241 0.749 51.349", "Si 5.714 10.341 51.711", "Si 6.409 11.285 49.178", "Si 5.652 8.437 50.101", "Si 4.971 7.536 52.580", "Ti 4.974 3.731 54.163", "Si 7.246 8.537 52.907", "Si 6.501 5.692 53.809", "Si 7.133 10.173 45.134", "Ti 7.139 6.377 46.700", "Ti 2.551 0.654 47.593", "Si 1.021 10.244 47.965", "Si 1.707 11.171 45.440", "Si 0.967 8.339 46.344", "Si 0.273 7.396 48.867", "Ti 0.270 3.589 50.449", "Ti 3.392 9.411 51.349", "Si 1.865 7.454 51.711", "Si 2.558 8.396 49.181", "Si 1.803 5.548 50.103", "Si 1.121 4.649 52.580", "Ti 1.124 0.843 54.163", "Si 3.396 5.649 52.907", "Si 2.651 2.805 53.809", "Si 3.282 7.293 45.120", "Ti 3.292 3.492 46.691", "Ti 6.400 9.311 47.597", "Si 4.872 7.354 47.964", "Si 5.556 8.285 45.442", "Si 4.816 5.458 46.337", "Si 4.125 4.508 48.864", "Ti 4.120 0.703 50.450", "Ti 7.242 6.522 51.350", "Si 5.714 4.565 51.711", "Si 6.410 5.509 49.179", "Si 5.653 2.662 50.101", "Si 4.971 1.762 52.580", "Ti 4.974 9.505 54.163", "Si 7.246 2.762 52.907", "Si 6.501 11.466 53.809", "Si 7.131 4.412 45.106", "Ti 7.138 0.607 46.697", "Ti 2.553 6.426 47.597", "Si 1.019 4.473 47.966", "Si 1.708 5.404 45.442", "Si 0.971 2.568 46.352", "Si 0.274 1.621 48.867", "Ti 0.269 9.365 50.449", "Ti 3.393 3.636 51.346", "Si 1.865 1.678 51.710", "Si 2.558 2.621 49.178", "Si 1.803 11.323 50.102", "Si 1.121 10.423 52.580", "Ti 1.124 6.618 54.163", "Si 3.396 11.424 52.907", "Si 2.651 8.579 53.809"]}, "run_times": ["r²SCAN relaxation in our DFT code, 34 runs (254 to 255 atoms): 365 to 988 s each on 16 vCPUs (AMD EPYC).", "search of the dopant's sites with the learned potential PET-MAD (254 atoms): 1,692 s on 16 vCPUs (AMD EPYC).", "r²SCAN single point in our DFT code, 18 runs (2 to 254 atoms): 3 to 870 s each on 16 vCPUs (AMD EPYC).", "r²SCAN single point in our DFT code, 12 runs (254 to 508 atoms): 455 to 1,000 s each on 32 vCPUs (AMD EPYC).", "HSE06 single point in our DFT code, 12 runs (254 atoms): 157 to 1,193 s each on 32 vCPUs (AMD EPYC).", "r²SCAN relaxation in our DFT code, 4 runs (508 atoms): 824 to 1,324 s each on 32 vCPUs (AMD EPYC).", "run in our DFT code that needed a larger machine (508 atoms): 843 s on 32 vCPUs (AMD EPYC).", "r²SCAN single point in our DFT code (508 atoms): 1,530 s on 60 vCPUs (Intel Xeon).", "r²SCAN band edges of a bulk crystal in our DFT code, 2 runs (2 atoms): 5 s each on 16 vCPUs (AMD EPYC).", "HSE06 band edges of a bulk crystal in our DFT code (2 atoms): 7 s on 16 vCPUs (AMD EPYC)."]}